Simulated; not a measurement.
{"formula": "LiMnPO4", "space_group": "Pnma", "property": "relaxed structure and ground state", "method": {"name": "HSEsol", "program": "dft", "in_general": "The crystal is relaxed with density functional theory in a plane-wave PAW code, using HSEsol, a hybrid of PBEsol with a quarter of exact exchange at short range, with spin. DFT starts from a learned potential's guess (PET-MAD or PET-OMat) where that lies near the starting structure, and from the starting structure too where the guess goes far. A few collinear magnetic orders are tried wherever a moment survives, and the relaxation keeps the starting symmetry unless such an order lowers it. All this is at 0 K, for perfectly ordered crystals, without zero-point energy, spin–orbit coupling, a Hubbard U or long-range dispersion forces. Here r²SCAN relaxes each crystal first and searches its magnetic orders. HSEsol then relaxes it again on a coarser k-mesh, and its energy is corrected to the usual mesh by the change that r²SCAN shows between the two. In HSE06, where we tested it, that leaves an error of about 2 meV per atom in an insulator, and up to 20 in a metal. Where both functionals give a crystal no moments and a gap of over 0.15 eV, and r²SCAN shows that the coarser mesh displaces its structure, that is corrected in the same way.", "caveats": ["HSEsol keeps HSE06's screening length, which HSE06's authors chose partly by its agreement with 13 solids' measured band gaps, and this crystal may have been among them."]}, "structure": {"cell": {"a": 10.35, "b": 6.044, "c": 4.692}, "sites": [["Li", "4a", 0, 0, 0], ["Mn", "4c", 0.2195, 0.25, 0.473], ["P", "4c", 0.4084, 0.25, 0.9111], ["O", "4c", 0.0457, 0.25, 0.712], ["O", "4c", 0.4048, 0.25, 0.2343], ["O", "8d", 0.1614, 0.5481, 0.2786]], "relaxed_in": "HSEsol", "starting_structure": "a measured one from the Crystallography Open Database", "before_relaxation": {"space_group": "Pnma", "cell": {"a": 10.46, "b": 6.1, "c": 4.744}, "sites": [["Li", "4a", 0, 0, 0], ["Mn", "4c", 0.2183, 0.25, 0.4719], ["P", "4c", 0.4077, 0.25, 0.9081], ["O", "4c", 0.0439, 0.25, 0.7073], ["O", "4c", 0.4032, 0.25, 0.2336], ["O", "8d", 0.1609, 0.5492, 0.2781]]}}, "values": {"volume_Å3_per_atom": 10.48, "density_g_per_cm3": 3.55, "formation_energy_eV_per_atom": -2.462, "band_gap_eV": 5.21, "least_direct_gap_eV": 5.4, "magnetic_order": "antiferromagnetic", "net_spin_moment_μB_per_formula_unit": 0.0, "largest_atomic_spin_moment_μB": 4.21}, "measured": ["Measured at an unlisted temperature: a = 10.460 Å, b = 6.100 Å and c = 4.744 Å (Geller and Durand, Acta Crystallographica, 1960; COD 9011037). The relaxed volume is 3.0% smaller. In the measured cell, the relaxed fractional coordinates put every atom within 0.03 Å of its measured place."], "notes_on_the_results": {"notes": ["Relaxed LiMnPO₄: space group Pnma, 28 atoms in the primitive cell, 10.48 Å³ per atom, 3.55 g/cm³", "Neighbours: Li has 6 O (2 at 2.08, 2 at 2.14 and 2 at 2.19 Å) [LiO₆ octahedron, angles 71 to 109°]. Mn has 6 O at 2.11 to 2.25 Å [MnO₆ octahedron, angles 66 to 118°]. P has 4 O (1 at 1.52, 1 at 1.53 and 2 at 1.55 Å). O1 has 1 P at 1.53 Å, 2 Li at 2.08 Å and 1 Mn at 2.12 Å. O2 has 1 P at 1.52 Å, 2 Li at 2.19 Å and 1 Mn at 2.22 Å. O3 has 1 P at 1.55 Å, 2 Mn at 2.11 and 2.25 Å and 1 Li at 2.14 Å. The shortest Li–Li distance is 3.02 Å, Li–Mn 3.28 Å and Mn–Mn 3.88 Å.", "Formation energy: −2.462 eV per atom, from bcc Li (space group Im-3m), antiferromagnetic δ-Mn (space group Im-3m, not its usual form), black P (space group Cmce; measured enthalpies usually start from red P or else from white P, which lies higher) and O₂ molecules.", "Magnetism: antiferromagnetic, with no net moment. Spins are opposed in all of the Mn–Mn pairs at 3.88 Å and in none at 4.69 Å. The spins form alternating (010) layers, 3.0 Å apart. The moments within atomic spheres, whose radii are about 0.4 of each atom's shortest bond and so grow with it, are Mn ±4.21 μB. r²SCAN searched the magnetic orders from 13 collinear starts, and its best with opposed spins was then relaxed in HSEsol, as were parallel spins. In HSEsol it lies 16.7 meV per Mn below them. In r²SCAN itself, the best order with opposed spins lies 21 meV per Mn below parallel spins.", "r²SCAN had relaxed the crystal to 10.70 Å³ per atom.", "Band gap (HSEsol): 5.21 eV, indirect, from the zone-boundary point k = (0, 0.5, 0) to Γ. The least direct gap is 5.40 eV, at Γ. On this structure r²SCAN's gap is 3.53 eV, and its least direct gap is 3.69 eV. Here k is in the reciprocal axes of the conventional cell."]}, "run_times": {"this_calculation": ["The learned potential PET-OMat, first guess at the structure, which DFT may not use (28 atoms): 9 s on 4 vCPUs (AMD EPYC).", "r²SCAN single point, 12 runs (28 atoms, spin-polarised): from 11 s (18 k-points) to 19 s (24 k-points, light settings) on 4 vCPUs (AMD EPYC), summing to 3.1 min.", "r²SCAN single point, 12 runs (spin-polarised): from 6 s (56 atoms, 12 k-points, light settings) to 65 s (28 atoms, 120 k-points) on 16 vCPUs, summing to 3.6 min.", "r²SCAN relaxation (28 atoms, 36 k-points, spin-polarised, 6 steps): 23 s on 16 vCPUs (Intel Xeon).", "HSEsol single point, 5 runs (28 atoms, spin-polarised): from 74 s (16 k-points) to 2.0 min (18 k-points) on 16 vCPUs, summing to 8.0 min.", "PBEsol+U single point, 2 runs (28 atoms, 8 k-points, spin-polarised): 9 to 11 s each on 4 vCPUs (AMD EPYC).", "HSEsol relaxation, 2 runs (28 atoms, 18 k-points, spin-polarised): 5.0 min (6 steps) and 6.3 min (5 steps) on 16 vCPUs (AMD EPYC).", "r²SCAN single point with band energies, 3 runs (28 atoms, 120 k-points, spin-polarised): from 17 s (bands at 7 k-points) to 26 s (bands at 73 k-points) on 16 vCPUs (AMD EPYC), summing to 63 s.", "Together these used 6.7 vCPU-hours."]}}